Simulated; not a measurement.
{"material": "amorphous Ta₄₈Si₂₃Hf₂₀Al₉ oxide", "family": "amorphous high-κ oxides", "design": {"base": "Ta", "second": "Si", "second_percent": 23, "third": "Hf", "third_percent": 20, "fourth": "Al", "fourth_percent": 9, "nitrogen": 0}, "nominal_atomic_percent": {"Al": 2.82, "Hf": 6.26, "O": 68.7, "Si": 7.2, "Ta": 15.02}, "method": "The learned potential PET-MAD-S 1.6 cooled 6 melts of about 101 atoms (starting temperature 3800 to 4500 K) at 84 to 99 K/ps, with its pressure corrected to DFT's, to 45% of their starting temperature, and then to 300 K in a few ps. r²SCAN+rVV10 then relaxed each glass's atoms and volume at 0 K. Springs kept the hot anions from pairing. So fast a quench leaves more disorder than a real glass has, and the composition may really crystallise or unmix. VASP then calculated the cells in r²SCAN+rVV10 at one k-point, without spin. A cell counts as relaxed if no force is over 0.15 eV/Å. A learned potential proposes how the ions follow a strain or a field, and directions in which it slides are pinned. That can leave one cell's modulus a fifth too high. The moduli are Voigt's averages, an upper bound. Neighbours are counted within 1.32 times the cation's usual distance to its three nearest anions, and their means are over the cations. The mean bond length averages each kind of bond's median. The formation energy is from the elements' crystals and molecules, whose runs had their own cutoff and k-meshes, with no correction. The electrons' responses are plain r²SCAN's. The spectrum is of independent electrons on a finer mesh, with the empty bands raised by HSE06's shift. Tauc's line is fitted where α is 30,000 to 200,000 per cm, and no gap is given where it ends well below the cells' lowest transitions. The index is at 633 nm, from ε∞ in a finite field, with that spectrum's dispersion.", "check_against_measurements": {"summary": "Against measurements on dense films and bulk glasses of oxides and oxynitrides, this method's mean error, and its root-mean-square error in a change, were: density 1% low and 5% (45 cases); Young's modulus 18% low and 21% (29 cases); index 1% high and 3% (34 cases); dielectric constant κ 3% low and 37% (76 cases); Tauc gap 13% low and 23% (31 cases, and 1 with no value). Over amorphous materials of all sorts, they were 1% high and 2% for 50 bond lengths, and 1% high and 13% for 53 coordination numbers. No formation energy or thermal conductivity was compared.", "properties": {"density": {"bar": "met", "least_change_taken_as_resolved": "12%"}, "Young's modulus": {"bar": "missed, with an error in a change of 21% (23% among films), against a bar of 11% and 64% for predicting no change", "least_change_taken_as_resolved": "26%"}, "refractive index": {"bar": "missed, with an error in a change of 4.1% among films, against a bar of 3.5% and 19% for predicting no change", "least_change_taken_as_resolved": "7%"}, "dielectric constant κ": {"bar": "missed, with an error in a change of 37% (45% among films), against a bar of 15% and 90% for predicting no change", "least_change_taken_as_resolved": "57%"}, "Tauc gap": {"bar": "missed, with an error in a change of 23%, against a bar of 9% and 39% for predicting no change", "least_change_taken_as_resolved": "26%"}, "mean bond length": {"bar": "missed, with an error in a change of 2.7% among films, against a bar of 2% and 22% for predicting no change", "least_change_taken_as_resolved": "4%"}, "mean coordination number": {"bar": "missed, with an error in a change of 13% (15% among films), against a bar of 10% and 69% for predicting no change", "least_change_taken_as_resolved": "17%"}}}, "density_g_per_cm3": {"mean": 6.415, "standard_error": 0.115, "cells": 6}, "youngs_modulus_gpa": {"mean": 90.32, "standard_error": 7.199, "cells": 6}, "refractive_index": {"mean": 1.909, "standard_error": 0.022, "cells": 4}, "static_dielectric_constant": {"mean": 12.068, "standard_error": 0.608, "cells": 4}, "tauc_gap_ev": {"mean": 4.965, "standard_error": 0.031, "cells": 4}, "mean_coordination": {"mean": 5.222, "standard_error": 0.053, "cells": 6}, "mean_bond_length_angstrom": {"mean": 1.916, "standard_error": 0.008, "cells": 6}, "formation_energy_ev_per_atom": {"mean": -3.136, "standard_error": 0.01, "cells": 6}, "reuss_lower_bound_on_youngs_modulus_gpa": 78.176, "neighbours": {"Al": {"O": {"number": 4.235, "median_distance_angstrom": 1.772}}, "Hf": {"O": {"number": 6.053, "median_distance_angstrom": 2.102}}, "O": {"Al": {"number": 0.173, "median_distance_angstrom": 1.772}, "Hf": {"number": 0.554, "median_distance_angstrom": 2.102}, "Si": {"number": 0.419, "median_distance_angstrom": 1.628}, "Ta": {"number": 1.231, "median_distance_angstrom": 1.951}}, "Si": {"O": {"number": 4.047, "median_distance_angstrom": 1.628}}, "Ta": {"O": {"number": 5.615, "median_distance_angstrom": 1.951}}}, "spectrum": {"note": "Near and below the gap it includes the defect states that so fast a quench leaves.", "photon_energy_ev": [4.0, 4.5, 5.0, 5.5, 6.0, 6.5, 7.0, 7.5, 8.0], "epsilon_2": [0.0, 0.0, 0.029, 0.477, 1.55, 2.97, 3.588, 3.862, 3.77]}, "notes_on_the_results": {"remarks": ["HSE06's highest filled and lowest empty levels at Γ, which may be a defect's, lie 4.67, 5.12, 5.00, 4.99 eV apart in the cells. It puts the six levels on each side of the gap 1.10 eV further apart, on average, than r²SCAN does.", "Tauc's line is fitted to the cells' mean r²SCAN spectrum of independent electrons, raised by that much, where α is 30,000 to 200,000 cm⁻¹. α first reaches 10,000 cm⁻¹ at 5.15 eV and 100,000 cm⁻¹ at 5.75 eV.", "The cells' own indices are 1.865, 1.890, 1.912, 1.969, and those cells' mean density is 6.325 g/cm³."]}, "run_times": ["melt and quench on the learned potential PET-MAD-S 1.6 (with VASP's single points, to correct its pressure), 6 runs (99 to 103 atoms): 3,544 to 5,161 s each on 4 vCPUs (Intel Xeon).", "r²SCAN+rVV10 relaxation in VASP, 6 runs (99 to 103 atoms): 296 to 1,775 s each on 16 vCPUs (AMD EPYC, Intel Xeon).", "r²SCAN response to a field in VASP, 4 runs (99 to 102 atoms): 954 to 1,862 s each on 16 vCPUs (AMD EPYC, Intel Xeon).", "r²SCAN+rVV10 force constants in VASP, 4 runs (99 to 102 atoms): 458 to 852 s each on 16 vCPUs (AMD EPYC, Intel Xeon).", "r²SCAN+rVV10 elastic constants in VASP, 6 runs (99 to 103 atoms): 681 to 1,559 s each on 16 vCPUs (AMD EPYC, Intel Xeon).", "HSE06 levels in VASP, 4 runs (99 to 102 atoms): 115 to 239 s each on 16 vCPUs (AMD EPYC, Intel Xeon).", "r²SCAN optical spectrum in VASP, 4 runs (99 to 102 atoms): 437 to 1,043 s each on 16 vCPUs (AMD EPYC, Intel Xeon)."]}